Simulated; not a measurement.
{"formula": "SrFeOSe", "space_group": "Cmc2_1", "property": "band gap", "method": {"name": "HSE06, without phonons or spin–orbit coupling", "program": "dft", "known_error": "In our tests on 44 magnetic insulators of 3d metals, HSE06 missed the measured gap, mostly an edge of absorption, by 0.7 eV on average, and was usually too wide."}, "notes": ["Excitations within a partly filled d shell can absorb light far below this gap.", "Coordinates of k are in the reciprocal axes of the conventional cell.", "The remaining notes are on the crystal's structure and ground state.", "r²SCAN can choose the wrong magnetic order, or give one to a crystal that really has none.", "r²SCAN puts the magnetic metals Cr, Fe and Co too low in energy beside many of their compounds, so this crystal's energy above the hull may be too high."], "structure": {"cell": {"a": 4.148, "b": 13.103, "c": 6.147}, "sites": [["Sr", "4a", 0, 0.1618, 0], ["Fe", "4a", 0, 0.4524, 0.1195], ["O", "4a", 0, 0.4353, 0.4264], ["Se", "4a", 0, 0.1514, 0.5003]], "relaxed_in": "r²SCAN", "starting_structure": "a calculated one from the Open Quantum Materials Database"}, "values": {"band_gap_eV": 2.73, "gap_type": "indirect", "valence_top_at": "zone-boundary point k = (0, 0, 0.5)", "conduction_bottom_at": "Γ", "least_direct_gap_eV": 2.82, "least_direct_gap_at": "Γ"}, "ground_state": {"method": "r²SCAN", "program": "dft", "energy_above_hull_meV_per_atom": 77, "band_gap_eV": 1.28, "magnetic_order": "antiferromagnetic"}, "run_times": {"this_property": ["HSE06 single point with band energies (8 atoms, 48 k-points, bands at 5 k-points, spin-polarised): 37 s on 16 vCPUs (AMD EPYC)."]}}